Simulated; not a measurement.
{"property": "capture of carriers at a defect's level", "host": "Hf₀.₅Zr₀.₅O₂ in hafnia's polar orthorhombic form, with Hf and Zr in alternate (001) planes", "formula": "HfZrO4", "space_group": "Pc", "defect": "N on a site of O next to Y on a site of Hf", "symbol": "N_O–Y_Hf", "level": "(-1/-2)", "lies_on": "site 3 of O's 4 kinds (2 Hf and 2 Zr at a mean 2.19 Å in the crystal)", "method": "Every value is calculated by DFT, and not measured, in our plane-wave PAW DFT code. Each is under its method's name: the screened hybrid HSE06; DD-r²SCAN, which is r²SCAN with a share of 1/ε∞ = 0.205 of unscreened exact exchange; the middle-range hybrid HISS; or plain r²SCAN, whose gap is too narrow. The cell has 144 sites, on r²SCAN's lattice, with one mean-value k-point and smooth cutoffs centred on 510 eV (HSE06 and HISS) and 540 eV (DD-r²SCAN and r²SCAN). Each charge's start came from a search of many sites, shapes and spins in r²SCAN and HSE06, on an earlier build. HSE06 relaxed those starts. To find two states that a downhill path joins, one charge's structure is then given the other charge and relaxed. Each method relaxed both states at those spins, and followed each along the line through the minima, with closed shells kept unpolarised. Lower electronic states were searched for at both minima's structures, and not at the other points. The points take a looser SCF tolerance than the default, which moved a test's energy by under 0.2 meV. Where the carrier leaves its orbital on the defect, the difference of the two curves is extended as a straight line. Levels have Kumagai and Oba's correction (Phys. Rev. B 89, 195205), and count from that method's own band edges. The ions beyond the cell are added, as a second vibration that a point charge displaces, to the relaxation energies, Huang–Rhys factors, light, barriers and cross-sections. Cross-sections follow Alkauskas, Yan and Van de Walle (Phys. Rev. B 90, 075202), on each method's anharmonic curves. All take HSE06's electron–phonon coupling with the bands within 26 meV of the edge, uncorrected for the cell's charge, and a point charge's Sommerfeld factor at HSE06's harmonic mean mass. That analysis is by our own code. There is no spin–orbit coupling, dispersion term, vibrational entropy or narrowing of the gap by vibrations.", "lab_check": {"result": "This kind missed most of the marks that were set before it was compared with measurements. Only its levels passed. The figures are HSE06's, mostly for Si, Ge and GaN, and no gate oxide or silicon nitride was checked.", "levels": "Passed in HSE06 and DD-r²SCAN, and missed in the other two. 55 of 57 were found, and missed by 0.13 eV on average (10% of the gap), and by up to 0.67. DD-r²SCAN's missed by 0.13, HISS's by 0.18 and r²SCAN's by 0.28. Differences within a host missed by 0.14 eV, which is 90% of their mean size, though those over 0.2 eV had the right sign in 93% of pairs. The only three in oxides (Ga₂O₃ and ZnO) were all about 0.4 eV too shallow (34 to 71% of their depth). HSE06's gaps of GaN and AlN are 8% too narrow, and the other hybrids' 5 to 16% too wide. Oxides' gaps may be further off.", "relaxation_energies": "Missed. 20 were too large by 0.17 eV on average (53% of the measured mean), as an offset and not a factor, and the other hybrids' were larger still. In GaN about 0.07 eV of that comes from how the measured ones are defined. Changes within a host were good to 28%, and those over 0.1 eV had the right sign in 96% of pairs. Ten phonon energies were 37% too low, largely as they leave out the ions beyond the cell.", "light": "Missed. All 16 energies were too low, by 0.45 eV on average (17%; DD-r²SCAN's missed by 12% and HISS's by 11%) and by up to 1.3 in ZnO, though changes over 0.2 eV within a host all had the right sign. Ten widths in GaN were within 11% on average, but their order was unreliable.", "cross_sections": "Missed badly. 30 of 44 got a value. The 16 that release under three times their relaxation energy were off by a median factor of 10, and by up to 10⁵. The other 14 were off by a median factor of about 6,000, and by up to 10¹⁰ or more, nearly all too low, as were all 7 at attractive centres.", "barriers": "Missed. The cross-sections' own had a value for only 11, which missed by 0.02 eV on average, or as much as their size. Of the 16 classical barriers on the curves, 8 were under 0.1 eV, and the rest were 0.12 to 2.3 eV. So a high barrier or a small cross-section here doesn't show that the real capture is slow."}, "known_error": "A random sample, of 69 levels of 25 defects, was repeated in HSE06 in a cell about twice as large, at one k-point. In gaps over 2 eV the levels moved by 0.3% of the gap on average, the relaxation energies by 1.5% of their mean and the barriers by 5% of theirs. In narrower gaps those were 1.3%, 7% and 27%, the last mostly in a few cases. Cross-sections typically moved under twofold, but at worst by over 10⁵ (in Ge). By the later, fuller set of those repeats, about one in nine distances between the minima, and one in seven Huang–Rhys factors, moved by 10% or more. Searching 26 crossings in all coordinates changed their barriers by about 20% of their mean, and lowered 5 by over 0.1 eV. In a small cell, VASP's HSE06 repeated 172 sums of the two relaxation energies to 0.3% of their mean in the wider gaps, and to 0.5% in the narrower. In one more it ended in another electronic state, and was 55% higher. A barrier that rests on an extended curve is rough. Searching 61 defects again, with three times the random moves, found a lower state at 7 of their 183 stable charges (4%).", "definitions": "Q is the mass-weighted distance along the straight line from the higher charge's minimum (x = 0) to the lower's (x = 1). A charge's relaxation energy is its energy at the other's structure above its own minimum. Its phonon energy is from the cell's curvature along Q about that minimum, and its Huang–Rhys factor counts the phonons in its relaxation. A barrier on the curves is the least classical energy at which the two states meet, with the carrier at its band's edge. Tunnelling or a crossing off the line can make a real activation energy far lower, and a repulsive centre's field adds to it. Marcus's is (released − λ)²/4λ, for the mean relaxation energy λ, where the two are within twofold. A capture is inverted if it releases more than the final charge's relaxation energy. Light's energies are vertical ones, between the level and that band's edge. They're given where they lie in the gap and both charges keep the carrier on the defect, and don't show that it glows. A width is at half height, for a Gaussian. It takes one vibration along the line for all those in the cell, and so is narrower than they would give wherever soft and stiff ones both take part. A cross-section is for direct capture by many phonons alone, into one final structure, and is the coefficient over √(3kT/m), with the density-of-states mass. It leaves out capture through excited or hydrogen-like states, other vibrations, Auger capture and light, so a real one can be far larger. The carrier is taken to be in its band, though many oxides trap holes by themselves. A host's atom between the sites, with an empty site beside it, has sometimes just swung aside by about 1 Å, with its bonds whole. A small v is a vacancy.", "notes_with_values_in_HSE06_unless_they_name_another_method": ["In this host HSE06 traps a hole with no defect, about 0.35 eV from its band's edge. So a defect binds one only by as much as its level is deeper than that.", "Some of these results are doubtful; see the notes after them."], "band_gap_eV": {"HSE06": 5.62, "DD-r²SCAN": 6.33, "HISS": 6.49, "r²SCAN": 4.47}, "level_above_valence_band_eV": {"HSE06": 1.67, "DD-r²SCAN": 2.1, "HISS": 2.32, "r²SCAN": 0.99}, "distance_between_the_minima_u½Å": {"HSE06": 2.78, "DD-r²SCAN": 2.77, "HISS": 2.77, "r²SCAN": 2.69}, "longest_move_of_an_atom_Å": {"HSE06": 0.13, "DD-r²SCAN": 0.12, "HISS": 0.13, "r²SCAN": 0.12}, "part_of_each_relaxation_energy_from_ions_beyond_the_cell_eV": 0.29, "states": [{"charge": -1, "net_spin_μB": 1, "structure_in_HSE06": "One N lies on a 4-fold site of O, with 2 Zr at 2.11 to 2.24 Å, 1 Hf at 2.19 Å, 1 Y at 2.36 Å and 4 O at 2.44 to 2.69 Å. One Y lies on a 7-fold site of Hf, with 6 O at 2.17 to 2.33 Å and 1 N at 2.36 Å. Those two atoms are 2.36 Å apart.", "relaxation_energy_eV": {"HSE06": 1.12, "DD-r²SCAN": 1.17, "HISS": 1.26, "r²SCAN": 0.92}, "phonon_energy_meV": {"HSE06": 30, "DD-r²SCAN": 31, "HISS": 32, "r²SCAN": 29}, "Huang_Rhys_factor": {"HSE06": 31.0, "DD-r²SCAN": 32.0, "HISS": 33.0, "r²SCAN": 26.0}}, {"charge": -2, "net_spin_μB": 0, "structure_in_HSE06": "One N lies on a 4-fold site of O, with 2 Zr at 2.03 to 2.12 Å, 1 Hf at 2.07 Å, 1 Y at 2.32 Å and 2 O at 2.55 to 2.58 Å. One Y lies on a 7-fold site of Hf, with 6 O at 2.17 to 2.35 Å and 1 N at 2.32 Å. Those two atoms are 2.32 Å apart.", "relaxation_energy_eV": {"HSE06": 1.25, "DD-r²SCAN": 1.28, "HISS": 1.35, "r²SCAN": 1.14}, "phonon_energy_meV": {"HSE06": 33, "DD-r²SCAN": 34, "HISS": 35, "r²SCAN": 32}, "Huang_Rhys_factor": {"HSE06": 33.0, "DD-r²SCAN": 33.0, "HISS": 34.0, "r²SCAN": 30.0}}], "electron_capture": {"reaction": "N_O–Y_Hf(-1) + e⁻ → N_O–Y_Hf(-2)", "centre": "repulsive", "energy_released_eV": {"HSE06": 3.95, "DD-r²SCAN": 4.23, "HISS": 4.18, "r²SCAN": 3.47}, "Marcus's_barrier_eV": {"HSE06": 1.61, "DD-r²SCAN": 1.83, "HISS": 1.58, "r²SCAN": 1.45}, "emitted_light_eV": {"HSE06": 2.7, "DD-r²SCAN": 2.95, "HISS": 2.83, "r²SCAN": 2.34}, "its_width_at_0_K_eV": {"HSE06": 0.55, "DD-r²SCAN": 0.56, "HISS": 0.57, "r²SCAN": 0.53}, "absorbed_light_that_frees_the_carrier_eV": {"HSE06": 5.07, "DD-r²SCAN": 5.4, "HISS": 5.44, "r²SCAN": 4.39}, "doubts_on_the_cross_section": "In HSE06 the capture releases over three times its relaxation energy, where one vibration gives far too little, and other routes usually take over.", "direct_multiphonon_cross_section_at_300_K_cm²": {"HSE06": "under 1e-24", "DD-r²SCAN": "under 1e-24", "HISS": "under 1e-24", "r²SCAN": "under 1e-24"}, "in_HSE06": {"coupling_eV_per_u½Å": 0.0039, "coupling_taken_at": "N_O–Y_Hf(-2)", "Sommerfeld_factor_at_300_K": 0.015}}, "hole_capture": {"reaction": "N_O–Y_Hf(-2) + h⁺ → N_O–Y_Hf(-1)", "centre": "attractive", "energy_released_eV": {"HSE06": 1.67, "DD-r²SCAN": 2.1, "HISS": 2.32, "r²SCAN": 0.99}, "barrier_rests_on_an_extended_curve_in": "HSE06, DD-r²SCAN, HISS and r²SCAN", "barrier_on_the_curves_eV": {"HSE06": 0.08, "r²SCAN": 0.0}, "Marcus's_barrier_eV": {"HSE06": 0.05, "DD-r²SCAN": 0.16, "HISS": 0.2, "r²SCAN": 0.0}, "emitted_light_eV": {"HSE06": 0.55, "DD-r²SCAN": 0.93, "HISS": 1.06, "r²SCAN": 0.07}, "its_width_at_0_K_eV": {"DD-r²SCAN": 0.52, "HISS": 0.54}, "absorbed_light_that_frees_the_carrier_eV": {"HSE06": 2.92, "DD-r²SCAN": 3.39, "HISS": 3.67, "r²SCAN": 2.13}, "doubts_on_the_cross_section": "With the coupling at N_O–Y_Hf(-2) instead, HSE06 gives 4.2e-15 cm². A value over 1.7e-14 cm² passes what s-wave scattering allows at 300 K, so it only shows that the capture is very fast.", "direct_multiphonon_cross_section_at_300_K_cm²": {"HSE06": 4.9e-14, "DD-r²SCAN": 2e-15, "HISS": 8.3e-16, "r²SCAN": 3.6e-13}, "its_range_among_the_hybrids_in_decades": 1.8, "in_HSE06": {"coupling_eV_per_u½Å": 0.027, "coupling_taken_at": "N_O–Y_Hf(-1)", "Sommerfeld_factor_at_300_K": 18.0, "coefficient_at_300_K_cm³_per_s": 3.6e-07, "cross_section_cm²": {"150 K": 6.1e-14, "450 K": 4.8e-14}, "its_activation_energy_near_300_K_eV": 0.0}}, "agreement_between_methods": {"the_level_lies": {"in the gap's lower half": "HSE06, DD-r²SCAN, HISS and r²SCAN"}, "the_lower_barrier_on_the_curves_is": {"the hole's": "HSE06, DD-r²SCAN, HISS and r²SCAN"}, "the_electron's_capture_is": {"inverted": "HSE06, DD-r²SCAN, HISS and r²SCAN"}, "the_hole's_capture_is": {"inverted": "HSE06, DD-r²SCAN, HISS and r²SCAN"}, "range_of_λ_among_the_hybrids_as_percent_of_its_mean": 9}, "atoms_in_HSE06": {"orbital_that_takes_the_carrier": "By Löwdin's projections at x = 0.5 and one k-point, which can make like atoms differ, it has 57% on N1 (mostly p), 7% on O7 (mostly p) and 5% on Hf1 (mostly d), and 2% on the half of the atoms that is furthest from the defect.", "bonds_and_near_distances_that_change_most_Å_from_-1_to_-2": ["Hf1–N1 2.188 → 2.066", "Zr2–N1 2.236 → 2.119", "Zr1–O11 2.150 → 2.263", "Zr2–O10 2.035 → 2.125", "Zr1–N1 2.111 → 2.033", "Hf2–O7 2.148 → 2.095"], "columns": "atom | place at x = 0, in Å from the defect's middle | move to x = 1, in Å | moments at x = 0 and 1, in μB | Bader charges likewise", "nearest_atoms": ["N1 | -0.82 0.53 -0.66 | -0.01 0.07 0.02 | 0.64 0.00 | -1.34 -1.74", "Y1 | 0.82 -0.53 0.66 | -0.07 0.05 0.00 | 0.03 0.00 | 2.25 2.24", "Zr1 | -2.21 -0.52 -1.87 | 0.09 0.08 0.03 | 0.02 0.00 | 2.69 2.66", "O1 | -0.12 -2.32 -0.10 | -0.01 0.02 -0.01 | 0.00 0.00 | -1.38 -1.38", "Hf1 | -1.87 1.92 0.66 | 0.05 -0.05 0.00 | 0.04 0.00 | 2.74 2.71", "O2 | 2.63 -1.55 -0.15 | -0.04 0.01 0.00 | 0.00 0.00 | -1.38 -1.38", "Zr2 | 0.51 1.91 -1.81 | -0.09 -0.08 -0.01 | 0.04 0.00 | 2.71 2.69", "O3 | -0.67 0.58 1.91 | 0.02 0.01 0.12 | 0.06 0.00 | -1.37 -1.38", "O4 | 1.37 -1.50 2.64 | -0.01 0.00 0.00 | 0.00 0.00 | -1.37 -1.37", "O5 | 1.98 0.97 -0.64 | -0.01 0.01 -0.01 | 0.00 0.00 | -1.40 -1.40", "O6 | 2.09 0.92 1.98 | 0.00 0.01 0.00 | 0.00 0.00 | -1.39 -1.39", "O7 | -0.57 0.54 -3.09 | 0.00 -0.01 -0.13 | 0.09 0.00 | -1.35 -1.39", "O8 | -0.09 2.93 -0.04 | -0.01 0.04 -0.02 | 0.00 0.00 | -1.38 -1.38", "O9 | -3.48 0.88 -0.59 | 0.00 -0.01 0.00 | 0.00 0.00 | -1.39 -1.38", "Hf2 | 0.81 -0.47 -4.39 | 0.01 0.00 -0.04 | 0.01 0.00 | 2.78 2.77", "O10 | 1.34 3.59 -2.60 | 0.00 0.00 0.01 | 0.01 0.00 | -1.37 -1.38"]}, "curves_in_HSE06": {"columns": "x | Q in u½Å | the cell's energy in eV above its own minimum, of N_O–Y_Hf(-1) | of N_O–Y_Hf(-2). Brackets mark a point that the curve leaves out, as one charge's electrons are changing their state there or before it, and a dash one that wasn't obtained.", "points": ["-1.74 | -4.85 | 2.599 | 6.645", "-1.28 | -3.55 | 1.400 | 4.713", "-0.84 | -2.33 | 0.600 | 3.134", "-0.41 | -1.13 | 0.141 | 1.874", "0.00 | 0.00 | 0.000 | 0.969", "0.25 | 0.69 | 0.053 | 0.552", "0.50 | 1.39 | 0.212 | 0.249", "0.75 | 2.08 | 0.475 | 0.063", "1.00 | 2.78 | 0.834 | 0.000", "1.37 | 3.82 | (1.457) | 0.146", "1.76 | 4.88 | – | 0.608", "2.14 | 5.94 | – | 1.409", "2.53 | 7.04 | – | 2.609"]}, "host_crystal": {"primitive_cell_Å": ["0.0000 5.0511 0.0000", "-0.0077 0.0000 5.0781", "5.2654 0.0000 -0.0080"], "supercell_matrix": [[-2, 1, -1], [1, -2, -1], [-1, -2, 1]], "nearest_image_Å": 12.5, "means_over_directions_in_r²SCAN": {"optical_permittivity": 4.88, "static_permittivity": 23.6, "mean_longitudinal_optical_phonon_meV": 83}, "masses_of_one_band_and_valley_in_HSE06": {"electron": {"density_of_states": 1.8, "harmonic_mean": 1.8}, "hole": {"density_of_states": 2.5, "harmonic_mean": 1.7}}}, "notes_on_the_results": {"notes_with_values_in_HSE06_unless_they_name_another_method": ["This N_O–Y_Hf(-1) lies 0.38 eV above the lowest that was found at that charge, which lies on site 2 of O's 4 kinds (2 Hf and 1 Zr at a mean 2.11 Å in the crystal). The level between the two charges' lowest states, which needs a change of site, is at 2.05 eV from the valence band's edge.", "N_O–Y_Hf(-1) is never the lowest charge (a negative U), by at least 0.11 eV: 0 and -2 are equal at 2.16 eV from the valence band's edge, though their lowest states and its own aren't all on one kind of site.", "In the search for starts this pair at -1 and -2 lay above its separated parts at every Fermi level, so there it isn't bound, and would last only while they can't move."]}, "run_times": ["HSE06 relaxation and search for lower electronic states in our DFT code, 4 runs (144 atoms): 29 to 48 s each on one H100.", "HSE06 in our DFT code: both charges' relaxations, the points of both curves, and the searches for lower electronic states (144 atoms): 228 s on one H100.", "HSE06 relaxation of the perfect supercell, and band edges in the primitive cell, in our DFT code (144 atoms): 24 s on one H200.", "HSE06 electron–phonon couplings with the band edges in our DFT code (144 atoms): 155 s on one H100.", "DD-r²SCAN in our DFT code: both charges' relaxations, the points of both curves, and the searches for lower electronic states (144 atoms): 327 s on one H100.", "DD-r²SCAN relaxation of the perfect supercell, and band edges in the primitive cell, in our DFT code (144 atoms): 24 s on one H200.", "HISS in our DFT code: both charges' relaxations, the points of both curves, and the searches for lower electronic states (144 atoms): 306 s on one H100.", "HISS relaxation of the perfect supercell, and band edges in the primitive cell, in our DFT code (144 atoms): 34 s on one H200.", "r²SCAN in our DFT code: both charges' relaxations, the points of both curves, and the searches for lower electronic states (144 atoms): 1,163 s on 32 vCPUs (AMD EPYC 9755).", "r²SCAN relaxation of the perfect supercell, and band edges in the primitive cell, in our DFT code (144 atoms): 17 s on 32 vCPUs (AMD EPYC)."]}